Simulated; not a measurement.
{"formula": "Rb2TbScTe4", "space_group": "P2/m", "property": "point defect", "of": {"defect": "Rb on Tb's site"}, "method": {"name": "HSE06 supercell at one k-point, with the atoms held where r²SCAN+rVV10 left them after a search in PBEsol, and corrected for its size", "program": "VASP 6.6.1, with our DFT code for the band gap and the permittivities, and pydefect 0.10.1 for the correction", "known_error": "This sort of defect wasn't checked systematically, but donors' levels deeper than 0.1 eV were 0.3 eV from measured ones on average, and anion vacancies' 0.5 eV; it binds localised holes less deeply than our study in r²SCAN, by up to 2 eV in the widest gaps."}, "notes": ["Charges from 0 to −2 were calculated, in a supercell of 48 atoms whose images lie 9.8 Å apart. There, at one mean-value k-point, away from Γ, VASP relaxed eight defect structures with PBEsol, and then, with r²SCAN+rVV10, the best at each charge that the defect held. A relaxation stops, often at its first step in the second functional, once it is predicted to gain under 4 meV more in the first or 8 meV in the second, and that gain is counted. One that runs out of steps may have up to 50 meV left. The size correction (after Kumagai and Oba) uses a static permittivity of 7.8 to 15.7 by axis.", "Only the nearest neighbours are listed, so longer bonds may be left out.", "The remaining notes are on the crystal's structure and ground state.", "Tb is calculated as trivalent, with its 4f electrons held in the core, so their moment and levels are left out. Its PAW file is pslibrary's, regenerated with an added f projector that was set by agreement with VASP.", "The gap in r²SCAN+rVV10 is typically 20 to 30% too narrow, by our tests."], "caution": "Some of these results are doubtful; see the notes after them.", "values": {"host_band_gap_eV": 1.72, "stable_charges": null, "transition_levels": [{"charges": "0/-1", "above_valence_band_eV": null, "below_conduction_band_eV": null}, {"charges": "-1/-2", "above_valence_band_eV": null, "below_conduction_band_eV": null}]}, "structure": {"cell": {"a": 7.626, "b": 4.399, "c": 8.792, "beta": 106.77}, "sites": [["Rb", "1a", 0, 0, 0], ["Rb", "1e", 0.5, 0.5, 0], ["Tb", "1f", 0, 0.5, 0.5], ["Sc", "1g", 0.5, 0, 0.5], ["Te", "2m", 0.2438, 0, 0.6996], ["Te", "2n", 0.2789, 0.5, 0.3059]], "relaxed_in": "r²SCAN+rVV10", "starting_structure": "a calculated one from the Alexandria database"}, "ground_state": {"method": "r²SCAN+rVV10", "program": "our DFT code", "energy_above_hull_meV_per_atom": 8, "magnetic_order_without_4f_moments": "none"}, "notes_on_the_results": {"notes": ["VASP then ran HSE06 on two of the defect's structures and on the perfect cell, with the atoms held. Those are the states that were stable in r²SCAN or might become so, and the hybrid hasn't tested any other charge. The valence-band top is the perfect cell's highest level, moved by r²SCAN's step from its k-point to the true top, and the gap of 1.7 eV is HSE06's by our DFT code. Spin–orbit coupling is left out, and may narrow that gap by up to a few tenths of an eV. The 4f electrons of Tb are held in the core, so any band edge, level or trapping that they would bring is left out.", "As the Fermi level rises through the gap, the defect's charge seems to go from 0 to −1, then −2. (0/−1) isn't settled: at a charge of 0, a further hole may well be held like the one before it, but this method can't show by how much. (−1/−2) isn't settled: at a charge of −1, the study in r²SCAN, with self-interaction taken out, traps its hole, and the hybrid binds it less than that study does, and by under 0.6 eV if at all, on a structure from that study. It isn't known whether the defect can turn positive.", "Counting from the valence-band top, the study from r²SCAN+rVV10's energies, in the same gap, has (0/−1) not settled; (−1/−2) at 0.31 eV. That study's energy at a charge of −1 isn't plain r²SCAN's, whose self-interaction tends to spread a carrier. The trapped hole's energy is taken from its orbital, as calculated in the same structure without that carrier.", "At a charge of −2, it has 6 Te at 3.30 to 3.34 Å, where Tb had 6 Te at 3.08 Å.", "With self-interaction taken out, the study in r²SCAN traps a hole 0.31 eV from the valence-band top, at a charge of −1. Methods can differ by half an eV or more on such a carrier, even on one structure.", "These further numbers aren't settled. A state at a charge of −1 isn't counted, since a carrier is bound less than in r²SCAN with its self-interaction taken out. If it is counted, then by HSE06's own states, at −1 and −2, (−1/−2) lies 0.15 eV above the valence-band top. The energy of so spread a hole depends on the cell. At its one k-point, the perfect crystal's highest filled level lies 0.15 eV below the valence-band top, and the hole gains up to 0.08 eV by exchange with itself."]}, "run_times": {"this_property": ["Our DFT code, r²SCAN single point, 2 runs (8 atoms): 7 s (36 k-points) and 17 s (140 k-points) on 4 vCPUs (Intel Xeon).", "Our DFT code, r²SCAN single point with band energies (8 atoms, 36 k-points, bands at 96 k-points): 14 s on 16 vCPUs (Intel Xeon).", "Our DFT code, r²SCAN single point with band energies, 2 runs (8 atoms): 12 s (36 k-points, bands at 21 k-points) and 13 s (72 k-points, bands at 4 k-points) on 4 vCPUs (Intel Xeon).", "Our DFT code, HSE06 single point with band energies (8 atoms, 48 k-points, bands at 1 k-point): 1.9 min on 16 vCPUs (Intel Xeon).", "Our DFT code, r²SCAN DFPT Γ-point phonons, permittivity and Born charges with their ground state (8 atoms, 80 k-points, 384-point k-mesh for the field's response in a reduced basis, 672-point k-mesh for the sum of the electric susceptibility): 9.0 min on 16 vCPUs (Intel Xeon).", "pydefect, finite-size charge corrections, 12 runs: 2 to 4 s each on 4 vCPUs (AMD EPYC), summing to 33 s.", "Its runs, timed or not, include those on the perfect crystal, and the semilocal search for the defect's structures."]}}